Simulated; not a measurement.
{"formula": "EuAgBi", "space_group": "P6_3/mmc", "property": "Bader charges", "method": {"name": "r²SCAN+rVV10, with Bader's analysis of the density", "program": "our DFT code", "known_error": "In our tests on over 100 crystals, our DFT code's and VASP's mean charges of an element differed by 0.01 e in the median, and by about 0.3 e at most, in perchlorates, where our DFT code's match a calculation with all the electrons."}, "notes": ["A Bader charge is not an oxidation state: in a salt it's usually smaller, and in an alloy it also counts how the atoms share the space.", "Our own script averages the atoms' charges, and gives any maximum of the density on a bond between two like atoms of a non-metal or metalloid to those atoms.", "Electrons between the atoms, as in an electride, count as an atom's unless the density has a maximum there.", "The values leave out spin–orbit coupling.", "The remaining notes are on the crystal's structure and ground state.", "A real form can lie above another if it is made at high pressure or temperature. DFT can also misrank two forms, as r²SCAN puts rutile above anatase, and hcp Co above bcc.", "r²SCAN can make the volume of a compound of divalent Eu 5% too small."], "caution": "The crystal's structure or ground state is in some doubt; see the notes after the results.", "values": {"mean_charges_e": {"Eu": 1.31, "Ag": -0.39, "Bi": -0.93}, "mean_basin_volumes_Å3": {"Eu": 22.0, "Ag": 24.8, "Bi": 36.6}}, "structure": {"cell": {"a": 4.874, "c": 8.095}, "sites": [["Eu", "2a", 0, 0, 0], ["Ag", "2c", "1/3", "2/3", 0.25], ["Bi", "2d", "1/3", "2/3", 0.75]], "relaxed_in": "r²SCAN+rVV10", "starting_structure": "a measured one from the Crystallography Open Database"}, "ground_state": {"method": "r²SCAN+rVV10", "program": "our DFT code", "energy_above_hull_meV_per_atom": 16, "magnetic_order": "ferromagnetic"}, "notes_on_the_results": {"notes": ["The remaining notes are on the crystal's structure and ground state.", "The crystal lies 16 meV per atom above another structure of this formula, one built by analogy with a form of CaAgBi, in space group P6_3mc.", "r²SCAN puts europium's filled 4f states too high, which often closes a gap, and then makes its magnetic order unreliable. In that functional the crystal's electrons nearly fill whole bands, so the real one may well be a semiconductor.", "Spin–orbit coupling takes the ground state's density of states at the Fermi level from 0.16 to 0.28 per eV per atom.", "r²SCAN+rVV10 can choose the wrong magnetic order in a metal."]}, "run_times": {"this_property": ["Our DFT code, r²SCAN+rVV10 single point with Bader charges (6 atoms, 600 k-points, spin-polarised): 63 s on 4 vCPUs (AMD EPYC)."]}}